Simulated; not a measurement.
{"formula": "YNb6Sn6", "space_group": "Immm", "property": "Mössbauer parameters", "of": {"nucleus": "119Sn"}, "method": {"name": "r²SCAN", "program": "dft", "known_error": "In our tests its isomer shifts missed 27 measured ones by 0.12 mm/s on average, and its splittings were typically a quarter off, and too large for tin(II)."}, "notes": ["The parameters are for atoms at rest. Velocities are for the γ ray of 23.87 keV. The splitting has the sign of eQVzz, for the excited level's tabulated quadrupole moment Q of −132 mb (Stone, IAEA, INDC(NDS)-0833, 2021). A site's number counts its element's sites in the structure's order.", "The isomer shift is against CaSnO₃ or SnO₂, from the density at the nucleus by a straight line that is fitted to the measured shifts of 27 sites. How well it ranks similar crystals hasn't been tested.", "Spin–orbit coupling is left out, which can move the gradients at and beside Sn. In our tests it moved some heavy elements' by next to nothing, and Bi's in Bi₂Se₃ by over half."], "caution": "The crystal's structure or ground state is in some doubt; see the notes after the results.", "values": {"sites": {"Sn1": {"isomer_shift_mm_per_s": 1.77, "quadrupole_splitting_mm_per_s": -1.47, "Vzz_1e21_V_per_m2": 17.7, "asymmetry": 0.02, "Vzz_axis": "along b (along its bonds to Sn and Y)"}, "Sn2": {"isomer_shift_mm_per_s": 1.85, "quadrupole_splitting_mm_per_s": 2.07, "Vzz_1e21_V_per_m2": -24.2, "asymmetry": 0.43, "Vzz_axis": "along b"}, "Sn3": {"isomer_shift_mm_per_s": 1.77, "quadrupole_splitting_mm_per_s": 1.88, "Vzz_1e21_V_per_m2": -22.0, "asymmetry": 0.41, "Vzz_axis": "along b"}}, "mean_isomer_shift_mm_per_s": 1.8}, "structure": {"cell": {"a": 5.788, "b": 9.592, "c": 10.014}, "sites": [["Y", "2a", 0, 0, 0], ["Nb", "4h", 0, 0.2473, 0.5], ["Nb", "8k", 0.25, 0.25, 0.25], ["Sn", "4g", 0, 0.3272, 0], ["Sn", "4i", 0, 0, 0.3325], ["Sn", "4j", 0.5, 0, 0.1639]], "relaxed_in": "r²SCAN", "starting_structure": "a calculated one from the Alexandria database"}, "ground_state": {"method": "r²SCAN", "program": "dft", "energy_above_hull_meV_per_atom": 10, "magnetic_order": "none"}, "notes_on_the_results": {"notes": ["By Löwdin's projections, Sn1's valence shell holds 1.34 s and 2.87 p electrons, of which the p orbital along the axis of Vzz holds 0.85 electrons, and the two across it 1.01 each on average; Sn2's valence shell holds 1.33 s and 2.78 p electrons, of which the p orbital along the axis of Vzz holds 1.08 electrons, and the two across it 0.85 each on average; Sn3's valence shell holds 1.30 s and 2.85 p electrons, of which the p orbital along the axis of Vzz holds 1.09 electrons, and the two across it 0.88 each on average. These counts move charge from anions to cations, so they compare only between sites with like neighbours, and to about 0.03 electron. In our tests such counts followed large changes of a gradient, but not always those of about 10%. In a few test crystals an s electron was worth about +3.6 mm/s of shift, and a p electron −0.4.", "The remaining notes are on the crystal's structure and ground state.", "The crystal lies 10 meV per atom above another structure of this formula, a measured one (COD 4328405) in space group P6/mmm."]}, "run_times": {"this_property": ["r²SCAN single point with electric field gradients, 2 runs (13 atoms): 12 s (320 k-points) and 19 s (768 k-points) on 16 vCPUs.", "r²SCAN single point (13 atoms, 320 k-points): 14 s on 16 vCPUs (AMD EPYC).", "Together these used 12 vCPU-minutes."]}}